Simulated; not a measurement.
{"formula": "Ag2TeS3", "space_group": "Cc", "property": "electronic permittivity and Born charges", "method": {"name": "HSE06 perturbation theory, with the ions held, on the structure from r²SCAN", "program": "dft", "known_error": "In our tests of HSE06 on 19 crystals without moments, the electronic permittivity was typically 2% from the measured one, and at worst 35% too low."}, "notes": ["Those differ slightly, which adds to the error of any difference between the runs, and can by itself fail a check.", "The indices and the reflectance, at normal incidence, hold well below the gap and above the vibrations, and the polarisability is by Clausius and Mossotti's relation. A single permittivity is a mean over directions, and the single index and the reflectance follow from the mean electronic permittivity. The principal indices are listed lowest first, and the birefringence is their spread.", "Tensors have x along a and y in the plane of a and b, and a Born tensor is that of the atom at its site's listed position, with a row for each direction of the field. An element's sites are numbered in the structure's order.", "The structure's stability wasn't tested in HSE06.", "The values leave out spin–orbit coupling.", "The remaining notes are on the crystal's structure and ground state.", "r²SCAN puts Cu's and Ag's filled d levels too high, so such a compound's gap is typically 0.6 to 1.1 eV too narrow, and can close."], "structure": {"cell": {"a": 6.832, "b": 11.562, "c": 7.987, "beta": 115.79}, "sites": [["Ag", "4a", 0, 0.0499, 0], ["Ag", "4a", 0.004, 0.2808, 0.455], ["Te", "4a", 0.0149, 0.3954, 0.9857], ["S", "4a", 0.2308, 0.2287, 0.1007], ["S", "4a", 0.2598, 0.4601, 0.6801], ["S", "4a", 0.281, 0.128, 0.6375]], "relaxed_in": "r²SCAN", "starting_structure": "a measured one from the Crystallography Open Database"}, "values": {"electronic_permittivity": 6.86, "refractive_index": 2.62, "principal_refractive_indices": [2.5, 2.661, 2.692], "birefringence": 0.192, "reflectance_below_the_gap": 0.2, "electronic_polarisability_Å3_per_formula_unit": 22.4, "electronic_permittivity_tensor": [[7.05, 0, 0.16], [0, 7.25, 0], [0.16, 0, 6.28]], "born_charges_e": [{"site": "Ag1", "mean": 1.14, "tensor": [[1.24, -0.1, 0.05], [0.02, 1.15, -0.18], [0.04, 0.03, 1.03]]}, {"site": "Ag2", "mean": 1.16, "tensor": [[1.27, -0.01, -0.1], [0.16, 1.14, 0.1], [-0.01, -0.07, 1.08]]}, {"site": "Te", "mean": 2.69, "tensor": [[3.1, 0.1, 0.01], [0.15, 3.22, 0.8], [-0.08, 0.64, 1.75]]}, {"site": "S1", "mean": -1.59, "tensor": [[-1.66, 0.71, -0.29], [0.65, -2.19, 0.58], [-0.04, 0.15, -0.91]]}, {"site": "S2", "mean": -1.85, "tensor": [[-1.71, 0.46, -0.22], [0.41, -2.04, 0.72], [-0.04, 0.3, -1.8]]}, {"site": "S3", "mean": -1.56, "tensor": [[-2.25, -0.03, 0.56], [-0.08, -1.28, 0.1], [0.13, 0.01, -1.14]]}]}, "ground_state": {"method": "r²SCAN", "program": "dft", "energy_above_hull_meV_per_atom": 0, "magnetic_order": "none"}, "notes_on_the_results": {"notes": ["The field's first k-mesh was too coarse, so HSE06's response is from a finer one."]}, "run_times": {"this_property": ["HSE06 single point (12 atoms, 16 k-points): 17 s on 16 vCPUs (AMD EPYC).", "HSE06 DFPT permittivity and Born charges with their ground state (12 atoms, 16 k-points): 10 min on 16 vCPUs (AMD EPYC).", "HSE06 DFPT permittivity and Born charges with their ground state (12 atoms, 63 k-points): 29 min on 32 vCPUs (AMD EPYC).", "r²SCAN DFPT permittivity and Born charges with their ground state (12 atoms, 16 k-points): 46 s on 16 vCPUs (AMD EPYC).", "r²SCAN DFPT permittivity and Born charges with their ground state (12 atoms, 63 k-points, further k-points of its own for the field's response): 45 s on 16 vCPUs (AMD EPYC).", "Together these used 19 vCPU-hours."]}}